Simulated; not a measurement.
{"formula": "Ba3V2O8", "space_group": "R-3m", "property": "relaxed structure and ground state", "method": {"name": "BEEF-vdW", "program": "VASP 6.6.1", "in_general": "The crystal is relaxed with density functional theory in VASP, a plane-wave PAW code, using BEEF-vdW, a nonlocal van der Waals functional that was trained on molecules, solids and surfaces, with spin. DFT starts from a learned potential's guess (PET-MAD or PET-OMat) where that lies near the starting structure, and from the starting structure too where the guess goes far. A few collinear magnetic orders are tried wherever a moment survives, and the relaxation keeps the starting symmetry unless such an order lowers it. All this is at 0 K, for perfectly ordered crystals, without zero-point energy, spin–orbit coupling or a Hubbard U. VASP gives the energies, forces and stresses, and our own optimiser moves the atoms and the cell, with the stress corrected for the finite cutoff."}, "values": {"volume_Å3_per_atom": 16.59, "density_g_per_cm3": 4.94, "formation_energy_eV_per_atom": -2.957, "band_gap_eV": 3.68, "least_direct_gap_eV": 3.84, "magnetic_order": "none"}, "structure": {"cell": {"a": 5.89, "c": 21.535}, "sites": [["Ba", "3a", 0, 0, 0], ["Ba", "6c", 0, 0, 0.2055], ["V", "6c", 0, 0, 0.4072], ["O", "6c", 0, 0, 0.3278], ["O", "18h", 0.1602, 0.8398, 0.566]], "relaxed_in": "BEEF-vdW", "starting_structure": "a measured one from the Crystallography Open Database", "before_relaxation": {"space_group": "R-3m", "cell": {"a": 5.773, "c": 21.339}, "sites": [["Ba", "3a", 0, 0, 0], ["Ba", "6c", 0, 0, 0.2051], ["V", "6c", 0, 0, 0.4073], ["O", "6c", 0, 0, 0.3282], ["O", "18h", 0.1616, 0.8384, 0.5655]]}}, "measured": ["Measured at an unlisted temperature: a = 5.773 Å and c = 21.339 Å (Solid State Sciences 10, 370, 2008; COD 9017819). The relaxed volume is 5.0% larger. In the measured cell, the relaxed fractional coordinates put every atom within 0.02 Å of its measured place."], "notes_on_the_results": {"notes": ["Relaxed Ba₃V₂O₈: space group R-3m, 13 atoms in the primitive cell, 16.59 Å³ per atom, 4.94 g/cm³", "Neighbours: Ba1 has 12 O (6 at 2.80 and 6 at 3.40 Å). Ba2 has 10 O (1 at 2.63, 3 at 2.87 and 6 at 3.00 Å). V has 4 O (1 at 1.71 and 3 at 1.73 Å) [VO₄ tetrahedron]. O1 has 1 V at 1.71 Å and 4 Ba (1 at 2.63 and 3 at 3.40 Å). O2 has 1 V at 1.73 Å and 4 Ba (1 at 2.80, 1 at 2.87 and 2 at 3.00 Å). The shortest Ba–V distance is 3.59 Å, Ba–Ba 3.79 Å and V–V 4.00 Å.", "Formation energy: −2.957 eV per atom, from bcc Ba (space group Im-3m), bcc V (space group Im-3m) and O₂ molecules.", "Magnetism: no moments survive from a start with parallel spins.", "Band gap (BEEF-vdW): 3.68 eV, indirect, from the zone-boundary point k = (0, 0, 1.5) to the zone-boundary point k = (0.5, 0, 0.5). The least direct gap is 3.84 eV, at the zone-boundary point k = (0.5, 0, 0.5). Here k is in the reciprocal axes of the conventional cell."]}, "run_times": {"this_calculation": ["VASP, BEEF-vdW single point, 2 runs (13 atoms): 73 s (25 k-points, spin-polarised, light settings) and 2.2 min (108 k-points) on 16 vCPUs (AMD EPYC).", "The learned potential PET-OMat, finite-difference Hessian to precondition DFT's relaxation (13 atoms): 8 s on 4 vCPUs (Intel Xeon).", "VASP, BEEF-vdW relaxation (13 atoms, 25 k-points, 4 steps): 2.2 min on 16 vCPUs (Intel Xeon).", "VASP, BEEF-vdW single point with band energies (13 atoms, 50 k-points, bands at 117 k-points): 3.8 min on 16 vCPUs (Intel Xeon).", "Together these used 2.5 vCPU-hours."]}}